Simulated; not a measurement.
{"formula": "InGaHfF6", "space_group": "C2", "property": "band gap", "method": {"name": "HSE06, without phonons or spin–orbit coupling, but for the values that name the coupling", "program": "dft", "known_error": "In our tests on ten ionic halides to which it gave 4 to 6 eV, HSE06 was 1.1 to 2.6 eV narrower than the measured band gap."}, "notes": ["The change that spin–orbit coupling makes to the gap is from HSE06 made self-consistent with it.", "Coordinates of k are in the reciprocal axes of the conventional cell."], "caution": "The crystal's structure or ground state is in some doubt; see the notes after the results.", "values": {"band_gap_eV": 4.51, "gap_type": "indirect", "valence_top_at": "Γ", "conduction_bottom_at": "zone-boundary point k = (0.5, 0.5, 0.5)", "least_direct_gap_eV": 4.97, "least_direct_gap_at": "zone-boundary point k = (0.5, 0.5, 0.5)", "band_gap_with_spin_orbit_eV": 4.46, "least_direct_gap_with_spin_orbit_eV": 4.93}, "structure": {"cell": {"a": 6.009, "b": 11.808, "c": 5.027, "beta": 87.19}, "sites": [["In", "2a", 0, 0, 0], ["Ga", "2b", 0, 0.348, 0.5], ["Hf", "2b", 0, 0.6941, 0.5], ["F", "4c", 0.1229, 0.5785, 0.2514], ["F", "4c", 0.1261, 0.8201, 0.2625], ["F", "4c", 0.2034, 0.2063, 0.3262]], "relaxed_in": "r²SCAN", "starting_structure": "a calculated one from the Alexandria database"}, "ground_state": {"method": "r²SCAN", "program": "dft", "energy_above_hull_meV_per_atom": 167, "band_gap_eV": 3.84, "band_gap_with_spin_orbit_eV": 3.79, "magnetic_order": "none"}, "notes_on_the_results": {"notes": ["The remaining notes are on the crystal's structure and ground state.", "The crystal's relaxation moved far from the starting structure."]}, "run_times": {"this_property": ["HSE06 single point with band energies, 2 runs (9 atoms): 17 s (24 k-points, bands at 2 k-points) and 34 s (36 k-points, bands at 6 k-points) on 16 vCPUs (AMD EPYC).", "HSE06+SOC single point with band energies (9 atoms, 24 k-points, bands at 2 k-points): 2.4 min on 16 vCPUs (AMD EPYC).", "Together these used 51 vCPU-minutes."]}}